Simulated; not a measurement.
{"formula": "MgSn2O3", "space_group": "Pnma", "property": "point defect", "of": {"defect": "Sb on Sn's site", "site": ["Sn", "4c", 0.3571, 0.25, 0.8326]}, "method": {"name": "r²SCAN supercell at one k-point, searched from several starting structures in PBEsol, relaxed in VASP, given its energies by single points in our DFT code, corrected for its size, and set against HSE06's band edges", "program": "VASP 6.6.1 for the supercells' structures, with our DFT code for their energies, our DFT code for the band edges and the permittivity, and pydefect 0.10.1 for the correction", "known_error": "Twenty donors' levels were 0.15 eV from measured ones on average, but the seven deeper than 0.1 eV were 0.4 off and the worst 1.4; formation energies were 0.5 eV off for Schottky and Frenkel pairs, nearly all in halides, and a like calculation of neutral oxygen vacancies was 0.8 eV off. All those tests but the oxygen vacancies' had VASP's energies for the supercells, and not our DFT code's. The cells weren't relaxed again in our DFT code, which would usually change the energies only slightly."}, "notes": ["No charge more positive than +1 was calculated, so this Sb was never pentavalent, and a level may be missing low in the gap. Only the nearest neighbours are listed, so longer bonds may be left out.", "The remaining notes are on the crystal's structure and ground state.", "The gap in r²SCAN is typically 20 to 30% too narrow, by our tests."], "caution": "Some of these results are doubtful; see the notes after them.", "structure": {"cell": {"a": 6.298, "b": 3.62, "c": 16.485}, "sites": [["Mg", "4c", 0.2205, 0.25, 0.1681], ["Sn", "4c", 0.2677, 0.25, 0.5037], ["Sn", "4c", 0.3571, 0.25, 0.8326], ["O", "4c", 0.0409, 0.25, 0.2675], ["O", "4c", 0.088, 0.25, 0.0513], ["O", "4c", 0.1771, 0.25, 0.6346]], "relaxed_in": "r²SCAN", "starting_structure": "a calculated one from the Open Quantum Materials Database"}, "values": {"host_band_gap_eV": 1.62, "stable_charges": null, "transition_levels": [{"charges": "+1/0", "above_valence_band_eV": null, "below_conduction_band_eV": null}, {"charges": "0/-1", "above_valence_band_eV": null, "below_conduction_band_eV": null}, {"charges": "-1/-3", "above_valence_band_eV": 1.4, "below_conduction_band_eV": 0.23}], "formation_energy_with_fermi_level_at_valence_band_top_eV": {"+1": 0.24, "0": null, "-1": 2.75, "-2": 4.33, "-3": 5.55}, "formation_energy_with_fermi_level_in_mid_gap_eV": null, "growth_for_these_energies": {"favours_the_defect": "most", "chemical_potentials_from_elements_at_0_K_eV": {"Sb": -0.04, "Sn": 0.0}, "in_equilibrium_with": ["the phases into which the crystal would decompose, in its place", "elemental Sn", "solid SnSb (structure by analogy)"]}, "unpaired_electrons": {"+1": 0, "0": 1, "-1": 0, "-3": 0}}, "ground_state": {"method": "r²SCAN", "program": "our DFT code", "energy_above_hull_meV_per_atom": 101, "magnetic_order": "none"}, "notes_on_the_results": {"notes": ["Charges from +1 to −3 were calculated, in a supercell of 96 atoms whose images lie 9.6 Å apart. There, at one mean-value k-point, away from Γ, VASP relaxed 20 defect structures with PBEsol, and then, with r²SCAN, the best at each charge that the defect held. A relaxation stops, often at its first step in the second functional, once it is predicted to gain under 4 meV more in the first or 8 meV in the second, and that gain is counted. One that runs out of steps may have up to 50 meV left. The size correction (after Kumagai and Oba) uses a static permittivity of 12 to 20 by axis. Of two sites it is on the one that is lowest at a charge of +1, by 0.01 eV in PBEsol. Its other charges were started only there, and on another site its levels may differ.", "Aligned by the mean electrostatic potential, HSE06's valence-band top lies 0.23 eV below r²SCAN's, and its conduction-band bottom 0.12 eV above r²SCAN's, whose gap is 1.27 eV with the supercell's settings. These values leave out spin–orbit coupling, which hardly changes the ground state's gap. Unless it is said below, a deep level stays put while those edges move, so its depth changes by that edge's shift.", "The formation energies and levels are from single points in our DFT code with r²SCAN, at the same k-point, on the structures that VASP relaxed: the perfect cell's and the defect's at charges of +1, 0, −1, −2 and −3, and also as the trapped electron distorts it. The elements' energies are our DFT code's too, as the chemical potentials are. The structures, the spins, the orbitals that decide which states count and the relaxation that follows a capture are VASP's. So are r²SCAN's own gap and band edges above.", "The level (−1/−3) takes more than one electron at once (negative U), and there the charge −2 lies 0.18 eV higher.", "At a charge of +1, it has 3 O at 1.99 to 2.05 Å, where Sn had 3 O at 2.09 to 2.20 Å. At a charge of −1, it has 2 O at 2.06 to 2.12 Å, where Sn had 3 O at 2.09 to 2.20 Å (of which 1 O is now 3.23 Å away), and one O atom has moved 0.8 Å away from the defect's site. At a charge of −3, it has 1 O at 2.13 Å, where Sn had 3 O at 2.09 to 2.20 Å (of which 2 O are now 3.20 to 3.24 Å away), and lies 0.3 Å off the site, and 2 O atoms have moved 0.8 to 0.9 Å away from the defect's site. At a charge of 0 the defect has the localised electron. 33% of its orbital is on one Sb, with 15% in all on two O and 14% in all on two Sn nearby. The Sb's 3 bonds to O, of 1.99 to 2.05 Å, lengthen by between 0.03 and 0.14 Å.", "These energies put the crystal 101 meV per atom above its competing phases of other formulas, so it is taken as level with them, which narrows the chemical potentials' range or fixes them.", "The following capture's numbers are only for information, and aren't settled, since the energy of one of its two charges isn't. At a charge of 0 the defect can capture a hole from the valence-band top, which frees 1.16 eV. The atoms then move, by 3.1 amu^½ Å in mass-weighted distance, and give 0.63 eV to phonons, so the emission peaks at 0.54 eV. Of that relaxation, 0.12 eV is the correction for the cell's size, mostly for the ions' polarisation beyond it. The motion and its forces are only those within the cell. By the forces that set off that motion, the phonons' mean energy is 39 meV, and so the Huang–Rhys factor is 16. That makes the band 0.37 eV wide at half its height in the cold, and 0.46 eV at 300 K. The two states' parabolas cross 0.11 eV up, which is the classical barrier to capture without light. Any error in HSE06's gap passes into these energies.", "That near the conduction-band bottom, and at so high a charge, (−1/−3) may not lie in the gap at all, given the error of the correction for the cell's size.", "At a charge of 0 the electron is loosely trapped. In our tests such ones came out up to 1.1 eV deeper than in HSE06, so that charge's energy and levels aren't settled. That charge may be the lowest in mid-gap, so the energy there isn't settled.", "These numbers aren't settled, and are only for information. The charges that came out stable are +1, 0, −1 and −3. With the Fermi level at the valence-band top, the formation energy came out at 1.41 eV at a charge of 0. A localised carrier's energy is from an orbital of the distorted cell without it, and moves with its band edge from r²SCAN to HSE06. Counted from the valence-band top, the runs put the level (+1/0) at 1.16 eV and the level (0/−1) at 1.35 eV. In mid-gap the formation energy came out at 1.05 eV.", "O₂ is taken as no richer than at 1000 K and 1 bar, and all else is at 0 K. No growth is in equilibrium with so unstable a crystal. Its own atoms' chemical potentials are on average 0.10 eV higher than those that are used, and one element's may be many times that, which would shift the formation energies, but not the levels."]}, "run_times": {"this_property": ["Our DFT code, r²SCAN single point (24 atoms, 30 k-points): 14 s on 4 vCPUs (AMD EPYC).", "Our DFT code, HSE06 single point with band energies (24 atoms, 64 k-points, bands at 1 k-point): 2.7 min on 32 vCPUs (AMD EPYC).", "Our DFT code, r²SCAN single point with band energies (24 atoms, 64 k-points, bands at 4 k-points): 30 s on 4 vCPUs (AMD EPYC).", "Our DFT code, r²SCAN DFPT Γ-point phonons, permittivity and Born charges with their ground state (24 atoms, 48 k-points, 231-point k-mesh for the density and further k-points of its own for the field's response): 4.8 min on 16 vCPUs (AMD EPYC).", "pydefect, finite-size charge corrections, 29 runs: 2 to 7 s each on 4 vCPUs, summing to 99 s.", "Our DFT code, r²SCAN single point, 7 runs (96 atoms, 1 k-point): from 46 s to 4.0 min (spin-polarised, charged cell) on 4 vCPUs (Intel Xeon), summing to 13 min.", "Our DFT code, r²SCAN single point with band energies (24 atoms, 64 k-points, bands at 14 k-points): 59 s on 4 vCPUs (Intel Xeon).", "Its runs, timed or not, include those on the perfect crystal, and any on an element, but not those behind its hull of competing phases."]}}